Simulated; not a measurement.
{"title": "On fluorinated bixbyite In₂O₃(111), with 3.4 F per nm², Si(CH₃)₃(NMe₂) hands one NMe₂ to one In atom, and leaves with one of the surface's halogen atoms", "sort": "barrier of a ligand exchange", "process": "A model of a step in thermal atomic layer etching. Materials and reagents are varied systematically, so this pair needn't be a known or workable etch.", "equation": "F* + Si(CH₃)₃(NMe₂) → NMe₂* + SiF(CH₃)₃", "notation": "A star marks what is bound to the surface. Each gas is the one written molecule, though some would condense or form dimers, as those of Al and Ga do strongly. NMe₂ is dimethylamide.", "surface": "fluorinated bixbyite In₂O₃(111), with 3.4 F per nm². The reacting atom is one of the top In atoms, chosen for its bonds to F. It starts with 3 O and 3 F as neighbours, of which no F is terminal. Only paths that hand the ligand to that atom were searched.", "series": [{"series": "On fluorides and fluorinated surfaces, Si(CH₃)₃(NMe₂) hands one NMe₂ to a metal atom, and leaves with one of the surface's halogen atoms", "what_changes": "the surface", "here": "fluorinated bixbyite In₂O₃(111), with 3.4 F per nm²"}, {"series": "On fluorinated bixbyite In₂O₃(111), with 3.4 F per nm², a reagent hands one NMe₂ to one In atom, and leaves with one of the surface's halogen atoms", "what_changes": "the reagent", "here": "Si(CH₃)₃(NMe₂)"}, {"series": "On fluorinated bixbyite In₂O₃(111), with 3.4 F per nm², Si(CH₃)₃L hands one L to one In atom, and leaves with one of the surface's halogen atoms", "what_changes": "the ligand L", "here": "NMe₂"}], "method": {"slab": "The slab was cut from the bulk crystal, with 3 trilayers, of which the lowest is held. Some of the top layer's O were each exchanged for two F, at places that were sought with the learned potential PET-MAD and ranked in r²SCAN+rVV10. Its back has the same ending, which is held too. For this record DFT relaxed all but the 43 held atoms of the slab's 126 (In₄₈O₆₆F₁₂), in a periodic cell of 14.32 by 14.32 Å at 120° (1.78 nm²) that is 27.5 Å high.", "dft": "Plane-wave PAW DFT, with a cutoff of 570 eV (around which the plane waves fade out), a 2×2 mesh of k-points shifted from Γ by 0.5 and 0.5 of a step, Gaussian smearing of 0.02 eV and a dipole correction. Each gas is one molecule in a box, at the same cutoff. Structures were converged on r²SCAN+rVV10's own forces, to 0.03 eV/Å unless a doubt says otherwise, by our optimiser, in which a learned potential only chooses the next point. Each energy is then a single point with a search for lower electronic states, magnetic ones included. The values in HSE06-D3(BJ), rev-vdW-DF2 and RPBE are such single points on r²SCAN+rVV10's structures, and not those methods' own minima or saddles. RPBE has no dispersion term, so can put a state that dispersion binds, as it does a large adsorbed molecule, far too high.", "search": "Paths were searched with the potential PET-MAD (PET-MAD-S 1.6, learned from r²SCAN without spin), with D3(BJ) added. From 12 choices of reacting atoms it relaxed 195 poses with the bonds half made, tried to climb from 36 of them to saddles, and drove the bonds from 20 other starts, and found 33 paths, repeats included. The choices were of these sorts: Si goes to a bridging F of the same In atom; Si goes to a bridging F that isn't bonded to that In atom. 5 of the lowest paths were then tried in DFT. The record gives one that runs downhill from the gas if there is one, and otherwise the lowest, preferring those without side reactions. Each saddle has a negative curvature in DFT, and was followed down on both sides. A lower path, or another reaction altogether, may exist. Any barrier between the gas and the path's start wasn't searched for in DFT. Where a path's products lie above its saddle, it was ranked mostly by their energy in the potential. The potential also searched for deeper bound states, from about 30 starts in which the ligand had already passed. By the potential, none was deep enough for its rise to the products to exceed the path's largest. DFT relaxed the adsorbed complex from a given start, which came from a separate calculation of this gas's adsorption anywhere on this face.", "zero_point_terms": "They are harmonic, from the vibrations of 16 atoms at and around the reacting bonds, with all the others held. None is given for a value whose free molecule isn't wholly among those atoms.", "warnings": "The optimiser's points go through the program's interface for dynamics, which can warn of a trajectory's energy whenever the search jumps to an unrelated structure. A real change of electronic state at a given structure shows against its single point, and is then listed as a doubt."}, "known_errors": ["This sort missed our check against the temperatures at which chlorosilanes begin to exchange Cl for F on fluoride powders, which tests only an order. Over 14 cases, the path's highest point over the free reagent in r²SCAN+rVV10 put 16 of 22 like pairs (73%) in the measured order, where the mark was 75% and chance gives 50%. No other reagent or sort of surface was tested. Si(CH₃)₄, which doesn't react, lay above SiCl₄ on 5 of the 5 fluorides that have both values, where the mark was 5 of 6. No single step's measured barrier was found.", "A search with twice the effort and another seed led DFT to a highest saddle or a product over 0.1 eV lower in 8 of 28 repeated cases (by up to 1.19 eV), and to another sort of outcome in 3. On bare oxides alone, it found a lower one in 4 of 7. A finer k-mesh changed 14 cases' energies by 0.003 eV on average (0.4% of their mean size), and by at most 0.01.", "Molecules and crystals passed our check of the changes between like cases, against measured or tabulated enthalpies, which include the vibrations that these energies lack. r²SCAN+rVV10's mean errors, with their shares of the enthalpies' mean size, were 0.17 eV (5%) for 19 sublimations of halides, 0.10 eV (9%) for 13 gaseous dimers and adducts, 0.31 eV (33%) for 9 gas reactions that each exchange two to four F for Cl (half of it from InF₃ alone) and 0.33 eV (35%) for 4 reactions that form gaseous acetylacetonates. In the first two groups its values mostly lie above the enthalpies. On r²SCAN+rVV10's structures the four shares were 4, 8, 50 and 52% in HSE06-D3(BJ); 11, 10, 39 and 46% in rev-vdW-DF2; 43, 42, 41 and 53% in RPBE; 4, 5, 35 and 24% in ωB97M-V.", "Energies are electronic ones, extrapolated to no smearing, with no zero-point, thermal or entropy terms and no spin–orbit coupling. They hold for this slab and coverage, and the slab's size wasn't varied for this case."], "doubts": ["Some of these results are doubtful; see the notes after them."], "reacting_bonds": {"site_and_mechanism": "Si goes to a bridging F of the same In atom", "bonds_to_form": ["N140–In102", "Si127–F121"], "bonds_to_break": ["Si127–N140"], "bonds_free_to_break_or_stay": ["F121–In102"]}, "outcome": "One saddle was found on the path.", "values": [{"quantity": "barrier", "definition": "The energy of the saddle less that of the adsorbed complex. The path itself starts 0.78 eV above the latter, and no barrier between those two was calculated.", "eV": {"r²SCAN+rVV10": 2.1, "HSE06-D3(BJ)": 2.11, "rev-vdW-DF2": 2.03, "RPBE": 2.19}, "agreement": "The slab's 3 methods with dispersion span 0.08 eV, or 4% of r²SCAN+rVV10's value.", "zero_point_term_to_add_eV": {"r²SCAN+rVV10": -0.01}}, {"quantity": "saddle's energy from the gas", "definition": "The energy of the saddle less that of the reactants apart. It's negative where the saddle lies below the gas's level.", "eV": {"r²SCAN+rVV10": 0.73, "HSE06-D3(BJ)": 0.75, "rev-vdW-DF2": 0.96, "RPBE": 2.69}, "agreement": "The slab's 3 methods with dispersion agree on the sign, and span 0.23 eV, or 32% of r²SCAN+rVV10's value. RPBE, without dispersion, has the same sign as r²SCAN+rVV10."}, {"quantity": "reverse barrier", "definition": "The energy of the saddle less that of the path's end.", "eV": {"r²SCAN+rVV10": 0.5, "HSE06-D3(BJ)": 0.63, "rev-vdW-DF2": 0.55, "RPBE": 0.92}, "agreement": "The slab's 3 methods with dispersion span 0.13 eV, or 26% of r²SCAN+rVV10's value.", "zero_point_term_to_add_eV": {"r²SCAN+rVV10": -0.02}}, {"quantity": "largest rise", "definition": "Each method's own largest rise from one state to a later one, between the reactants and the products, among the states that it calculated. In r²SCAN+rVV10 it's from the adsorbed complex to the saddle.", "eV": {"r²SCAN+rVV10": 2.1, "HSE06-D3(BJ)": 2.11, "rev-vdW-DF2": 2.03, "RPBE": 2.69}, "agreement": "The slab's 3 methods with dispersion span 0.08 eV, or 4% of r²SCAN+rVV10's value.", "zero_point_term_to_add_eV": {"r²SCAN+rVV10": -0.01}}, {"quantity": "adsorption energy", "definition": "The energy of the adsorbed complex less that of the reactants apart. It's negative where the gas binds, before it reacts.", "eV": {"r²SCAN+rVV10": -1.37, "HSE06-D3(BJ)": -1.36, "rev-vdW-DF2": -1.06, "RPBE": 0.5}, "agreement": "The slab's 3 methods with dispersion agree on the sign, and span 0.31 eV, or 23% of r²SCAN+rVV10's value. RPBE, without dispersion, has the opposite sign to r²SCAN+rVV10."}, {"quantity": "reaction energy", "definition": "The energy of the products apart less that of the reactants apart. It's negative where the step releases energy. The surface after was relaxed from this path's end, and may not be in its lowest form.", "eV": {"r²SCAN+rVV10": 0.09, "HSE06-D3(BJ)": 0.05, "rev-vdW-DF2": 0.17, "RPBE": 0.72}, "agreement": "The slab's 3 methods with dispersion agree on the sign, and span 0.12 eV. RPBE, without dispersion, has the same sign as r²SCAN+rVV10."}, {"quantity": "reaction energy before anything leaves", "definition": "The energy of the path's end less that of the reactants apart.", "eV": {"r²SCAN+rVV10": 0.22, "HSE06-D3(BJ)": 0.11, "rev-vdW-DF2": 0.42, "RPBE": 1.78}, "agreement": "The slab's 3 methods with dispersion agree on the sign, and span 0.31 eV, or 141% of r²SCAN+rVV10's value. RPBE, without dispersion, has the same sign as r²SCAN+rVV10."}, {"quantity": "desorption energy of what leaves", "definition": "The energy of the products apart less that of the path's end. It includes the surface's relaxation afterwards, and no barrier to it was searched for.", "eV": {"r²SCAN+rVV10": -0.13, "HSE06-D3(BJ)": -0.07, "rev-vdW-DF2": -0.25, "RPBE": -1.05}, "agreement": "The slab's 3 methods with dispersion agree on the sign, and span 0.18 eV, or 138% of r²SCAN+rVV10's value. RPBE, without dispersion, has the same sign as r²SCAN+rVV10."}, {"quantity": "reaction energy once the surface has settled", "definition": "The same equation's energy, with the surface after in the lowest form that a separate search found for the ligand on that atom. It was relaxed by DFT, at a cutoff of 570 eV throughout, and no path to it was calculated. This record's doubts don't cover that form.", "eV": {"r²SCAN+rVV10": -0.31, "rev-vdW-DF2": -0.31, "RPBE": 0.12, "HSE06-D3(BJ)": -0.37, "ωB97M-V": -0.3}, "agreement": "The slab's 4 methods with dispersion agree on the sign, and span 0.07 eV, or 23% of r²SCAN+rVV10's value. RPBE, without dispersion, has the opposite sign to r²SCAN+rVV10."}], "notes": ["No rate is given, since the barrier or the vibrations that were calculated don't support one."], "states": {"about": "All of these are r²SCAN+rVV10's, unless a key names another method. An atom's number is its place in the cell, and a bonded neighbour is any atom within about 1.3 times the sum of the covalent radii, which at a saddle can be a mere contact. Energies count from the surface before the step, with any arriving gas far away. An imaginary wavenumber is from DFT's curvature along a direction that the optimiser's model gave, so its size is a lower limit. A slab's gap and edges are those of the whole thin slab at its k-points, surface states and underside included, so they aren't the material's own. Those points omit Γ, so they can overstate even the slab's gap, and serve only to compare states. Where a molecule has no bound empty level, its LUMO is a state of its box. The dipole is the whole cell's, and is positive where its positive end is on top.", "in_order": [{"state": "the surface before the step", "is": "a minimum", "lengths_Å": {"F121–In102": 2.22}, "bonded_neighbours_Å": {"In102": "O85 2.11, O86 2.11, O84 2.11, F122 2.22, F123 2.22, F121 2.22", "F121": "In102 2.22, In109 2.29, In100 2.44"}, "bader_charges_e": {"In102": 2.03, "F121": -0.78}, "gap_eV": {"r²SCAN+rVV10": 1.99, "HSE06-D3(BJ)": 2.96}, "band_edges_from_the_vacuum_eV": {"r²SCAN+rVV10": {"highest_filled": -7.25, "lowest_empty": -5.26}, "HSE06-D3(BJ)": {"highest_filled": -7.94, "lowest_empty": -4.98}}, "dipole_e_Å": 0.04}, {"state": "the arriving gas", "is": "a molecule of SiC₅H₁₅N", "lengths_Å": {"Si127–N140": 1.74}, "bonded_neighbours_Å": {"Si127": "N140 1.74, C136 1.87, C132 1.87, C128 1.88", "N140": "C142 1.45, C141 1.45, Si127 1.74"}, "bader_charges_e": {"Si127": 3.02, "N140": -1.51}, "homo_lumo_gap_eV": {"r²SCAN+rVV10": 4.76, "HSE06-D3(BJ)": 5.12}}, {"state": "the adsorbed complex", "is": "a minimum off the path, the lowest that was found with the gas whole, which may lie at another site", "energy_eV": -1.37, "lengths_Å": {"Si127–N140": 1.83, "N140–In98": 2.51, "H147–In97": 2.63}, "bonded_neighbours_Å": {"In97": "O94 2.07, O113 2.09, O72 2.18, O95 2.22, O92 2.23", "In98": "O93 2.10, O114 2.11, O94 2.23, O91 2.31, O74 2.34, N140 2.51", "Si127": "N140 1.83, C132 1.86, C136 1.86, C128 1.87", "N140": "C142 1.48, C141 1.48, Si127 1.83, In98 2.51", "H147": "C142 1.10"}, "bader_charges_e": {"In97": 1.9, "In98": 1.91, "Si127": 2.98, "N140": -1.42, "H147": -0.03, "sum over the atoms from the gas": 0.13}, "gap_eV": {"r²SCAN+rVV10": 2.02, "HSE06-D3(BJ)": 2.97}, "dipole_e_Å": 0.7, "other_bonds_since_the_reactants": "In98–N140 formed"}, {"state": "the path's start", "is": "a minimum", "energy_eV": -0.59, "lengths_Å": {"N140–In102": 2.62, "Si127–F121": 3.41, "Si127–N140": 1.83, "F121–In102": 2.27}}, {"state": "the saddle", "is": "a saddle", "energy_eV": 0.73, "lengths_Å": {"N140–In102": 2.27, "Si127–F121": 1.83, "Si127–N140": 2.14, "F121–In102": 2.98}, "angles_deg": {"Si127–N140–In102": 116, "F121–In102–N140": 52, "N140–Si127–F121": 73, "In102–F121–Si127": 99}, "imaginary_wavenumber_per_cm": 46, "bonded_neighbours_Å": {"In102": "O85 2.15, O86 2.16, O84 2.17, N140 2.27, F122 2.31, F123 2.41", "F121": "Si127 1.83, In100 2.21", "Si127": "F121 1.83, C132 1.88, C128 1.89, C136 1.91, N140 2.14", "N140": "C142 1.48, C141 1.48, Si127 2.14, In102 2.27"}, "bader_charges_e": {"In102": 1.89, "F121": -0.88, "Si127": 2.98, "N140": -1.22}, "gap_eV": {"r²SCAN+rVV10": 1.19, "HSE06-D3(BJ)": 2.0}, "dipole_e_Å": 0.39, "other_bonds_since_the_reactants": "In109–F121 parted"}, {"state": "the path's end", "is": "a minimum", "energy_eV": 0.22, "lengths_Å": {"N140–In102": 2.1, "Si127–F121": 1.65, "Si127–N140": 3.73, "F121–In102": 4.17}, "bonded_neighbours_Å": {"In102": "N140 2.10, O85 2.11, O86 2.16, O84 2.17, F122 2.41, F123 2.47", "F121": "Si127 1.65, In100 2.47", "Si127": "F121 1.65, C136 1.85, C132 1.85, C128 1.86", "N140": "C142 1.44, C141 1.46, In102 2.10"}, "bader_charges_e": {"In102": 1.86, "F121": -0.89, "Si127": 3.05, "N140": -1.14}, "gap_eV": {"r²SCAN+rVV10": 0.37, "HSE06-D3(BJ)": 1.24}, "dipole_e_Å": 0.58, "other_bonds_since_the_reactants": "In109–H146 formed, and In109–F121 parted"}, {"state": "the surface after the step", "is": "a minimum", "lengths_Å": {"N140–In102": 2.23}, "bonded_neighbours_Å": {"In102": "O85 2.12, O86 2.14, O84 2.16, N140 2.23, F123 2.29, F122 2.30", "N140": "C142 1.48, C141 1.48, In102 2.23, In100 2.41"}, "bader_charges_e": {"In102": 1.93, "N140": -1.17}, "gap_eV": {"r²SCAN+rVV10": 1.75, "HSE06-D3(BJ)": 2.64}, "band_edges_from_the_vacuum_eV": {"r²SCAN+rVV10": {"highest_filled": -6.57, "lowest_empty": -4.81}, "HSE06-D3(BJ)": {"highest_filled": -7.18, "lowest_empty": -4.54}}, "dipole_e_Å": 0.46, "other_bonds_since_the_reactants": "In100–N140 and In109–C142 formed"}, {"state": "the leaving gas", "is": "a molecule of SiC₃H₉F", "lengths_Å": {"Si127–F121": 1.61}, "bonded_neighbours_Å": {"F121": "Si127 1.61", "Si127": "F121 1.61, C128 1.86, C136 1.86, C132 1.86"}, "bader_charges_e": {"F121": -0.88, "Si127": 3.06}, "homo_lumo_gap_eV": {"r²SCAN+rVV10": 7.3, "HSE06-D3(BJ)": 7.62}}]}, "structures": {"about": "Positions in Å of the reacting groups and the atoms that hold them, with the vacuum along +z. The minima and saddles are r²SCAN+rVV10's. The slab is periodic in its plane, so two bonded atoms may be printed a cell apart.", "the path's start": "O84 15.93 0.94 12.39; O85 14.32 -1.86 12.40; O86 12.70 0.93 12.40; In100 12.63 3.06 13.10; In102 14.32 0.01 13.51; In109 16.23 2.94 13.40; F121 14.35 2.13 14.32; F122 12.47 -1.04 14.34; F123 16.19 -1.08 14.28; Si127 13.05 0.73 17.15; C128 13.62 0.71 18.94; H129 12.79 1.06 19.54; H130 13.90 -0.28 19.31; H131 14.46 1.39 19.12; C132 11.49 -0.27 17.04; H133 11.66 -1.35 16.99; H134 10.90 -0.07 17.94; H135 10.85 0.00 16.20; C136 12.71 2.51 16.73; H137 12.14 2.93 17.56; H138 13.61 3.12 16.60; H139 12.08 2.61 15.84; N140 14.39 0.00 16.13; C141 14.52 -1.43 16.53; C142 15.64 0.71 16.52; H143 13.74 -2.02 16.07; H144 14.47 -1.55 17.61; H145 15.49 -1.81 16.21; H146 15.51 1.79 16.45; H147 15.93 0.46 17.54; H148 16.47 0.42 15.87", "the saddle": "O84 15.90 0.97 12.47; O85 14.33 -1.85 12.40; O86 12.72 0.96 12.45; In100 12.53 3.10 13.09; In102 14.30 -0.02 13.54; In109 16.30 2.96 13.37; F121 13.70 2.57 14.88; F122 12.43 -1.10 14.34; F123 16.25 -1.20 14.33; Si127 13.11 1.94 16.50; C128 14.12 2.17 18.08; H129 13.39 2.52 18.82; H130 14.63 1.31 18.50; H131 14.84 2.98 17.97; C132 11.70 0.72 16.68; H133 11.87 -0.33 16.49; H134 11.38 0.82 17.72; H135 10.84 1.06 16.09; C136 12.13 3.57 16.65; H137 11.58 3.55 17.60; H138 12.78 4.44 16.67; H139 11.40 3.71 15.85; N140 14.50 0.49 15.74; C141 14.46 -0.76 16.54; C142 15.83 1.09 15.99; H143 13.64 -1.40 16.21; H144 14.30 -0.53 17.59; H145 15.39 -1.31 16.45; H146 15.84 2.15 15.69; H147 16.06 1.09 17.05; H148 16.64 0.57 15.49", "the path's end": "O84 15.95 0.98 12.39; O85 14.33 -1.86 12.38; O86 12.67 0.98 12.41; In100 12.51 3.09 13.14; In102 14.31 -0.02 13.41; In109 16.33 2.94 13.38; F121 12.94 3.27 15.57; F122 12.38 -1.12 14.34; F123 16.28 -1.16 14.37; Si127 11.97 3.23 16.90; C128 13.15 3.49 18.32; H129 12.59 3.69 19.23; H130 13.77 2.61 18.51; H131 13.81 4.34 18.13; C132 11.15 1.57 17.01; H133 11.81 0.81 16.57; H134 10.99 1.29 18.06; H135 10.20 1.54 16.49; C136 10.80 4.65 16.76; H137 10.17 4.71 17.65; H138 11.34 5.60 16.68; H139 10.14 4.57 15.89; N140 14.30 0.75 15.36; C141 14.30 -0.27 16.41; C142 15.30 1.73 15.71; H143 13.58 -1.05 16.19; H144 14.01 0.20 17.36; H145 15.28 -0.73 16.57; H146 15.12 2.69 15.18; H147 15.19 2.04 16.75; H148 16.35 1.41 15.61"}, "notes_on_the_results": {"doubts": ["The path's start lies 0.78 eV above the adsorbed complex. No path up to it was converged, so a higher saddle may lie there.", "What leaves is still bonded at the path's end (In100–F121), yet its leaving costs little or nothing. The surface's rearrangement afterwards probably hides that cost, so the desorption energy and the largest rise may be far too low.", "In the adsorbed complex, from which the barrier counts, the gas is bonded to In98 and not to the reacting site. It binds there by 1.37 eV in r²SCAN+rVV10, so much of that value may be its release, and not the reaction's own barrier.", "This path leaves the surface 0.40 eV above its lowest form, so its reaction energy, and any rise to its products, overstate what the exchange has to cost."]}, "run_times": ["search for a molecule's low forms with the learned potential OrbMol-v2, 2 runs (14 to 22 atoms): 22 to 108 s each on 8 vCPUs (AMD EPYC).", "search for the step's paths with the learned potential PET-MAD and D3(BJ) (148 atoms): 4,819 s on 16 vCPUs (AMD EPYC).", "r²SCAN+rVV10 relaxation, with the learned potential PET-MAD choosing the steps, 10 runs (126 to 148 atoms): 103 to 630 s each on 16 vCPUs (AMD EPYC, AMD EPYC 9755, Intel Xeon).", "r²SCAN+rVV10 single point, with a search for lower electronic states, 13 runs (126 to 148 atoms): 194 to 996 s each on 16 vCPUs (AMD EPYC, Intel Xeon, Intel Xeon 6975P-C).", "r²SCAN+rVV10 relaxation of a molecule in the DFT code, with the learned potential PET-MAD choosing the steps, 3 runs (14 to 22 atoms): 24 to 84 s each on 8 vCPUs (AMD EPYC, Intel Xeon).", "r²SCAN+rVV10 single point of a molecule in the DFT code, with a search for lower electronic states, 5 runs (14 to 22 atoms): 28 to 99 s each on 8 vCPUs (AMD EPYC, Intel Xeon).", "r²SCAN+rVV10 search for saddles and their ends in the DFT code, with the learned potential PET-MAD choosing the steps (148 atoms): 3,494 s on 16 vCPUs (AMD EPYC).", "rev-vdW-DF2 single point of a molecule in the DFT code, with a search for lower electronic states, 4 runs (14 to 22 atoms): 25 to 68 s each on 8 vCPUs (AMD EPYC, Intel Xeon).", "RPBE single point of a molecule in the DFT code, with a search for lower electronic states, 4 runs (14 to 22 atoms): 14 to 38 s each on 8 vCPUs (AMD EPYC, Intel Xeon).", "HSE06-D3(BJ) single point of a molecule in the DFT code, with a search for lower electronic states, 2 runs (22 atoms): 17 to 21 s each on one H200.", "HSE06-D3(BJ) single point of a molecule in the DFT code, with a search for lower electronic states, 2 runs (14 atoms): 38 to 44 s each on 8 vCPUs (AMD EPYC, Intel Xeon).", "rev-vdW-DF2 single point, with a search for lower electronic states, 3 runs (126 to 148 atoms): 174 to 310 s each on 16 vCPUs (AMD EPYC, Intel Xeon 6975P-C).", "RPBE single point, with a search for lower electronic states, 3 runs (126 to 148 atoms): 143 to 238 s each on 16 vCPUs (AMD EPYC, Intel Xeon 6975P-C).", "HSE06-D3(BJ) single point, with a search for lower electronic states, 2 runs (126 to 134 atoms): 31 to 37 s each on one H200.", "rev-vdW-DF2 single points on 4 structures in the DFT code, with a search for lower electronic states (148 atoms): 1,251 s on 16 vCPUs (AMD EPYC).", "RPBE single points on 4 structures in the DFT code, with a search for lower electronic states (148 atoms): 2,903 s on 16 vCPUs (Intel Xeon).", "HSE06-D3(BJ) single points on 4 structures in the DFT code, with a search for lower electronic states (148 atoms): 10,371 s on 32 vCPUs (Intel Xeon).", "r²SCAN+rVV10 force constants by finite differences in the DFT code, 6 runs (126 to 148 atoms): 1,964 to 11,943 s each on 16 vCPUs (AMD EPYC, AMD EPYC 9755, Intel Xeon).", "r²SCAN+rVV10 force constants by finite differences in the DFT code, 2 runs (14 to 22 atoms): 193 to 302 s each on 8 vCPUs (AMD EPYC, Intel Xeon).", "search for bound states with the learned potential PET-MAD and D3(BJ), 2 runs (148 atoms): 364 to 464 s each on 16 vCPUs (AMD EPYC, Intel Xeon).", "HSE06-D3(BJ) single point, with a search for lower electronic states (148 atoms): 44 s on one H100.", "ωB97M-V single point, with a search for lower electronic states, 2 runs (126 to 134 atoms): 99 to 116 s each on one H200.", "search for low forms with the learned potential PET-MAD and D3(BJ) (134 atoms): 928 s on 16 vCPUs (Intel Xeon).", "r²SCAN+rVV10 relaxation of a molecule in the DFT code, with the learned potential OrbMol-v2 choosing the steps, 2 runs (14 to 22 atoms): 19 to 61 s each on 16 vCPUs (AMD EPYC).", "ωB97M-V single point of a molecule in the DFT code, with a search for lower electronic states, 2 runs (14 to 22 atoms): 18 to 19 s each on one H200.", "a run of the DFT code that needed more memory (14 atoms): 55 s on 8 vCPUs (AMD EPYC)."]}